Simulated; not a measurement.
{"formula": "Ba2SrNbO6", "space_group": "C2/m", "property": "magnetocrystalline anisotropy and orbital moments", "method": {"name": "r²SCAN with spin–orbit coupling, by second variation with a local stand-in for r²SCAN's exchange–correlation kernel in the spins' response", "program": "dft", "known_error": "On 20 ferromagnetic metals in our tests, given their measured structures and orders, it had the measured easy direction for 15 and the anisotropy constant within a factor of two for 10, but another order can reverse its sign."}, "notes": ["These values belong to the calculated collinear order, which may well not be the real one, and another order would have others.", "The finest k-mesh has 1,728 points, with 98 empty bands and a smearing of 0.1 eV.", "An element's sites are numbered as they come in the structure.", "The remaining notes are on the crystal's structure and ground state.", "r²SCAN can give a metal moments that are too large, or that the real one lacks, and can choose the wrong order."], "caution": "The crystal's structure or ground state is in some doubt; see the notes after the results.", "structure": {"cell": {"a": 10.529, "b": 6.097, "c": 6.206, "beta": 124.59}, "sites": [["Ba", "4i", 0.2456, 0, 0.7343], ["Sr", "2a", 0, 0, 0], ["Nb", "2d", 0, 0.5, 0.5], ["O", "4i", 0.2792, 0, 0.1958], ["O", "8j", 0.0485, 0.2708, 0.3282]], "relaxed_in": "r²SCAN", "starting_structure": "a calculated one from the Alexandria database"}, "values": {"anisotropy_constant_MJ_per_m3": null}, "ground_state": {"method": "r²SCAN", "program": "dft", "energy_above_hull_meV_per_atom": 93, "magnetic_order": "ferromagnetic", "kind_of_order_is_decided_in_this_method": false}, "notes_on_the_results": {"notes": ["None of the figures below is given as a value, since it is an oxide or a halide that comes out as a metal, which is often false and then spoils the anisotropy.", "Spin–orbit coupling is added to the collinear state by second variation. In r²SCAN the spin moments within atomic spheres are Nb −0.03, O1 0.21, O2 0.14 μB. The net spin moment gives μ₀M = 0.07 T.", "The easiest direction comes out as [201]. Spins along b cost 0.0068 meV per magnetic atom more, and along [0.19 0 1], the hardest, 0.0199. The barrier between the first two is K = 0.0397 MJ/m³, to within about 0.0220 from the k-points and their smearing.", "Orbital moments within atomic spheres, in second variation, with the spins along [201] and then along b, and positive where parallel to the atom's spin: O1 0.005 and 0.000 μB.", "The remaining notes are on the crystal's structure and ground state.", "The magnetic order is undecided, since the lowest states are too close to rank with confidence.", "The crystal's carriers and moments are those of holes in its anions' p bands. A functional without exact exchange spreads such holes too far, and so can a hybrid on the same symmetric structure. A real crystal would probably trap them, on single anions or in bonds between two, and not be a magnetic metal."]}, "run_times": {"this_property": ["r²SCAN single point with force-theorem magnetic anisotropy, 2 runs (10 atoms, 6×6×6 k-mesh, spin-polarised): 36 s and 1.7 min (12×12×12 k-mesh for the non-self-consistent bands) on 16 vCPUs (AMD EPYC).", "pymatgen, Ewald sums of magnetic dipoles: 2 s on 4 vCPUs (AMD EPYC).", "Together these used 37 vCPU-minutes."]}}